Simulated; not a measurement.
{"formula": "CaAu4ZnGa2", "space_group": "R-3m", "property": "relaxed structure and formation energy", "method": {"name": "r²SCAN", "program": "dft", "known_error": "On alloys and other crystals with few anions or none in our tests, it missed measured formation enthalpies by 0.05 eV per atom and volumes by 1.5% on average. Its competing phases and elements may have used any of our builds. Put on one zero, their energies agreed within 0.13 meV per atom in nine of ten, but about one magnetic run in fifty ended in another state."}, "notes": ["A learned potential took the relaxation's first steps, and DFT finished it. No distortion of lower symmetry was looked for, except any that an order of spins or orbitals brings, so the crystal may be unstable against one.", "The values with spin–orbit coupling rest on a further run, with no atom moved. All the others leave it out.", "The hull is built from a list of measured and predicted phases of these elements, in the same method. Most of those were relaxed by a learned potential and then loosely by DFT, which in a few left the potential's cell as it was.", "In our tests the cohesive energies of 22 transition metals missed by 0.4 eV per atom on average, and a compound carries its elements' errors in proportion.", "The states at the Fermi level are averaged over about 0.1 eV.", "A label such as Au1 counts that element's sites, in the structure's order.", "The formation energy is relative to fcc Ca, fcc Au, hcp Zn and α-Ga.", "Our list of phases has no other structure of this formula, so none was compared."], "structure": {"cell": {"a": 4.422, "c": 26.846}, "sites": [["Ca", "3a", 0, 0, 0], ["Au", "6c", 0, 0, 0.1379], ["Au", "6c", 0, 0, 0.4012], ["Zn", "3b", 0, 0, 0.5], ["Ga", "6c", 0, 0, 0.251]], "relaxed_in": "r²SCAN", "before_relaxation": {"source": "a calculated one from the Alexandria database", "space_group": "R-3m", "cell": {"a": 4.557, "c": 25.769}, "sites": [["Ca", "3a", 0, 0, 0], ["Au", "6c", 0, 0, 0.1357], ["Au", "6c", 0, 0, 0.3973], ["Zn", "3b", 0, 0, 0.5], ["Ga", "6c", 0, 0, 0.2516]]}}, "values": {"formation_energy_eV_per_atom": -0.394, "energy_above_hull_meV_per_atom": 74, "cohesive_energy_eV_per_atom": 3.26, "band_gap_eV": 0.0, "states_at_fermi_level_per_eV_per_atom": 0.29, "unenhanced_sommerfeld_coefficient_mJ_per_K2_per_mol_of_atoms": 0.68, "density_g_per_cm3": 11.31, "volume_Å3_per_atom": 18.95, "magnetic_order": "none", "formation_energy_with_spin_orbit_eV_per_atom": -0.402, "band_gap_with_spin_orbit_eV": 0.0, "states_at_fermi_level_with_spin_orbit_per_eV_per_atom": 0.29, "dimensions_of_bonding": 3, "is_polar": false, "nearest_neighbours_Å": {"Au–Ga": 2.58, "Au–Zn": 2.65, "Ca–Au": 3.14}, "neighbours": {"Ca": "6 Au at 3.14 Å and 6 Ga at 3.38 Å", "Au1": "3 Zn at 2.67 Å, 4 Ga (3 at 2.96 and 1 at 3.04 Å) and 6 Au (3 at 2.99 and 3 at 3.17 Å)", "Au2": "3 Ga at 2.58 Å, 1 Zn at 2.65 Å, 3 Ca at 3.14 Å and 3 Au at 3.17 Å", "Zn": "8 Au (2 at 2.65 and 6 at 2.67 Å) [cube]", "Ga": "7 Au (3 at 2.58, 3 at 2.96 and 1 at 3.04 Å) and 3 Ca at 3.38 Å"}, "shortest_distances_of_other_pairs_Å": {"Zn–Ga": 3.41}, "lowest_mixture_of_other_formulas": [{"formula": "CaAu3Ga", "space_group": "Pa-3", "share_of_atoms": 0.417, "formation_energy_eV_per_atom": -0.614, "structure_is_from": "the Materials Project"}, {"formula": "AuZn", "space_group": "P2_13", "share_of_atoms": 0.25, "formation_energy_eV_per_atom": -0.232, "structure_is_by_analogy": true}, {"formula": "CaAu2Ga2", "space_group": "P4/nmm", "share_of_atoms": 0.208, "formation_energy_eV_per_atom": -0.605, "structure_is_by_analogy": true}, {"formula": "AuGa2", "space_group": "Fm-3m", "share_of_atoms": 0.125, "formation_energy_eV_per_atom": -0.225, "structure_is_from": "the Materials Project"}], "energy_above_that_mixture_meV_per_atom": 74}, "notes_on_the_results": {"notes": ["The AuZn in the mixture lies 10 meV per atom below a measured form, which is in space group Pm-3m (COD 1510322).", "No lower state came from starting with parallel spins."]}, "run_times": {"relaxation_and_ground_state": ["The learned potential PET-MAD, first guess at the structure, which DFT may not use (8 atoms): 17 s on 4 vCPUs (AMD EPYC).", "r²SCAN single point, 5 runs (8 atoms): from 10 s (64 k-points, spin-polarised) to 20 s (722 k-points) on 4 vCPUs (AMD EPYC), summing to 69 s.", "r²SCAN relaxation (8 atoms, 338 k-points, 7 steps): 9 s on 16 vCPUs (AMD EPYC).", "r²SCAN single point with band energies (8 atoms, 392 k-points, bands at 156 k-points): 9 s on 16 vCPUs (AMD EPYC).", "r²SCAN single point with density of states (8 atoms, 196 k-points, 1,568-point k-mesh for the density of states): 13 s on 16 vCPUs (AMD EPYC).", "r²SCAN+SOC single point with density of states (8 atoms, 196 k-points, 1,568-point k-mesh for the density of states): 24 s on 16 vCPUs (AMD EPYC).", "Together these used 20 vCPU-minutes."]}}